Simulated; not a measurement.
{"material": "amorphous Zr₀.₆Al₀.₄O₁.₈ on monolayer MoS₂", "family": "amorphous insulators on monolayer channels", "design": {"channel": "MoS2", "host": "Zr", "guest": "Al", "share": 0.4, "nitrogen": 0}, "what": "one periodic stack of amorphous Zr₀.₆Al₀.₄O₁.₈ and monolayer MoS₂, with two interfaces", "formula": "Al16Mo12Zr24H8O76S24", "method": "A stack is periodic, with one perfect trigonal prismatic sheet of 12 formula units between the two faces of a film of the insulator. The film was melted and quenched alone by the learned potential PET-MAD, with every mass set to 25 u, and four hydrogens on each face, which extra anions balance (two H₂O in an oxide). Restraints kept it within 21 Å, the anions apart, and each hydrogen on an anion near its face. That potential, with D3's dispersion, laid the sheet on the film and set the stack's height. Then r²SCAN+rVV10 relaxed its atoms for up to about eight steps at Γ, and r²SCAN at one other k-point lined up the sheet and the film's middle by the potentials at their atoms. The insulator's edges are medians over 6 cells of the glass alone, which PET-MAD quenched and r²SCAN relaxed. They are from PBE0 with 1/ε∞ of exact exchange, in one snapshot of PET-MAD's zero-point and 300 K vibrations. The sheet is cut from the 2H crystal, as r²SCAN+rVV10 relaxes that. Its edges are the free sheet's in HSE06, each moved as spin–orbit coupling moves r²SCAN's. The code is our DFT code, but for the crystal, the spin–orbit shifts and the glass's ε∞, which are VASP's.", "check_against_measurements": {"summary": "This method failed its check, against 20 barriers for holes by photoemission on MoS₂ and WS₂ of one or more layers. A change of insulator was 1.31 eV off (root mean square), where 0.5 was allowed and predicting no change gives 1.28. The values were 1.0 eV off, and the worst, one each of TiO₂ and ZnO, 2.5 eV. Three changes of channel on silica were 0.95 eV off, against 0.57. Six conduction edges by internal photoemission were from 0.4 eV too low to 1.4 eV too high. These figures are from before hydrogen was tethered to the anions in the melt. The channel's gap, which the barrier for electrons subtracts, is unchecked, as are the density, the permittivity and the bonds.", "properties": {}}, "caveats": ["The barriers rest on the dipoles of the film's faces, which the potential and the assumed amount of hydrogen set, and the standard errors leave that out. The potential feels no long-range field, and nothing keeps a film unpolarised. So a stack's barriers are for the film's middle, between faces whose own can differ by 2 eV. An insulator that is grown on a sheet may meet it quite differently, and its screening of the sheet's gap isn't included.", "A stack has a gap if r²SCAN gives it over 0.3 eV at its one k-point. The others are averaged in, and the mean is unsound if they are the majority.", "By our own rule, a cell is partly crystallised if its cations' strongest Bragg peak is over half a perfect crystal's. Glassy ones have 0.15 to 0.4 of it, and some lie between.", "The hybrid's gaps of these glasses can miss those of real films by about 2 eV either way. Silica's is 9.9 eV against a measured 8.9 (Afanas'ev and Stesmans, 2000).", "The quick quench leaves defects in some films, such as molecules of water, or silicon with under four anions."], "against_photoemission": "This very pair wasn't compared. In the check's ZrO₂ on monolayer MoS₂, the barrier for holes is 1.51 eV below one group's measured value. In the check's ZrO₂ on multilayer MoS₂, the barrier for holes is 0.23 eV above one group's measured value. Those two groups' measurements conflict by about 1.7 eV, once the calculated change with thickness is allowed for. This design may miss by another amount.", "this_stack": {"electron_barrier_ev": 2.383, "hole_barrier_ev": 1.609, "r2scan_gap_at_one_k_point_ev": 2.142}, "mean_of_all_stacks": {"electron_barrier_ev": 2.16, "hole_barrier_ev": 1.831, "percent_with_a_gap": 100.0}, "partly_crystallised": false, "strongest_bragg_peak_of_the_cations": 0.252, "closest_pair_across_without_hydrogen": {"atoms": "S–O", "angstrom": 3.12}, "hydrogens_on_no_anion": 0, "oxygens_with_two_or_more_hydrogens": 1, "quench_ps": 14.7, "structure_from_learned_potential": {"lattice_angstrom": [[11.0, 0.0, 0.0], [-5.5, 9.526, 0.0], [0.0, 0.0, 26.135]], "sites_fractional": [["Mo", 0.1675, 0.665, 0.0583], ["S", 0.8342, 0.3317, 0.9984], ["S", 0.8335, 0.333, 0.1172], ["Mo", 0.3335, 0.9984, 0.0581], ["S", 0.0007, 0.6656, 0.9989], ["S", 0.9999, 0.6649, 0.1174], ["Mo", 0.167, 0.1646, 0.058], ["S", 0.8337, 0.8314, 0.9985], ["S", 0.8336, 0.8314, 0.1174], ["Mo", 0.3343, 0.4979, 0.0584], ["S", 0.0003, 0.1647, 0.9987], ["S", 0.0003, 0.1645, 0.1176], ["Mo", 0.5003, 0.8311, 0.0581], ["S", 0.1676, 0.4971, 0.9993], ["S", 0.1672, 0.4982, 0.1179], ["Mo", 0.5003, 0.3315, 0.0578], ["S", 0.1671, 0.9983, 0.9987], ["S", 0.167, 0.9985, 0.1175], ["Mo", 0.667, 0.6648, 0.0579], ["S", 0.3336, 0.3317, 0.9986], ["S", 0.334, 0.3312, 0.1175], ["Mo", 0.8339, 0.9976, 0.058], ["S", 0.5001, 0.6647, 0.9987], ["S", 0.5009, 0.6652, 0.1176], ["Mo", 0.667, 0.1651, 0.0579], ["S", 0.3344, 0.8321, 0.9988], ["S", 0.3342, 0.8323, 0.1176], ["Mo", 0.8333, 0.4983, 0.0577], ["S", 0.5, 0.1648, 0.9984], ["S", 0.5006, 0.1655, 0.1175], ["Mo", 0.0004, 0.8321, 0.0581], ["S", 0.6667, 0.4982, 0.9984], ["S", 0.6669, 0.4982, 0.1173], ["Mo", 0.0001, 0.331, 0.0583], ["S", 0.667, 0.9978, 0.9986], ["S", 0.6669, 0.9979, 0.1171], ["Zr", 0.1136, 0.2796, 0.3392], ["Zr", 0.9751, 0.2574, 0.4534], ["O", 0.1591, 0.2123, 0.6225], ["O", 0.546, 0.1153, 0.7206], ["O", 0.4193, 0.4139, 0.5689], ["Al", 0.9511, 0.1123, 0.6435], ["O", 0.6782, 0.95, 0.3567], ["O", 0.1568, 0.1195, 0.3371], ["Zr", 0.2678, 0.2869, 0.5142], ["Zr", 0.8674, 0.6975, 0.4097], ["Zr", 0.5774, 0.4037, 0.3983], ["O", 0.4686, 0.7172, 0.3999], ["Zr", 0.308, 0.0963, 0.3694], ["Zr", 0.1779, 0.0443, 0.6125], ["O", 0.9523, 0.8486, 0.4657], ["O", 0.5247, 0.1973, 0.4168], ["O", 0.0496, 0.6309, 0.3102], ["O", 0.7715, 0.5043, 0.3623], ["O", 0.5237, 0.608, 0.7314], ["Al", 0.4794, 0.427, 0.7364], ["O", 0.3848, 0.9127, 0.5157], ["O", 0.427, 0.4072, 0.6693], ["Zr", 0.5932, 0.5444, 0.5065], ["Zr", 0.0334, 0.6729, 0.7199], ["O", 0.7164, 0.7965, 0.659], ["O", 0.4073, 0.1472, 0.616], ["O", 0.45, 0.6478, 0.6337], ["O", 0.0986, 0.7431, 0.5216], ["O", 0.835, 0.0044, 0.589], ["O", 0.784, 0.2402, 0.4415], ["Al", 0.7527, 0.1963, 0.6216], ["O", 0.8204, 0.8308, 0.3644], ["O", 0.4314, 0.2998, 0.3501], ["O", 0.234, 0.0319, 0.6948], ["Al", 0.4362, 0.0359, 0.5666], ["O", 0.759, 0.0688, 0.6665], ["Zr", 0.3889, 0.981, 0.6773], ["O", 0.0717, 0.843, 0.3564], ["O", 0.5044, 0.8753, 0.6855], ["O", 0.9994, 0.6172, 0.4177], ["O", 0.9661, 0.2915, 0.6345], ["O", 0.7683, 0.2518, 0.3313], ["Al", 0.7095, 0.3176, 0.7197], ["O", 0.7455, 0.7166, 0.5494], ["O", 0.2005, 0.3744, 0.8726], ["O", 0.5365, 0.1679, 0.5178], ["O", 0.2552, 0.6611, 0.4592], ["Al", 0.1835, 0.2803, 0.8148], ["O", 0.0185, 0.3736, 0.2969], ["Al", 0.1179, 0.9152, 0.4998], ["O", 0.4209, 0.0253, 0.335], ["O", 0.6934, 0.3021, 0.6504], ["O", 0.9848, 0.1225, 0.5014], ["Al", 0.0137, 0.3968, 0.569], ["O", 0.6093, 0.3883, 0.7404], ["Zr", 0.274, 0.4454, 0.6218], ["O", 0.6981, 0.8705, 0.4566], ["O", 0.9562, 0.1411, 0.3913], ["O", 0.0145, 0.9032, 0.563], ["O", 0.1311, 0.1109, 0.7993], ["Zr", 0.0656, 0.0084, 0.7338], ["Al", 0.6646, 0.0457, 0.7266], ["O", 0.2498, 0.7795, 0.7098], ["O", 0.9196, 0.1048, 0.2926], ["O", 0.1676, 0.6374, 0.8981], ["Zr", 0.0007, 0.3409, 0.7203], ["O", 0.2376, 0.0914, 0.533], ["O", 0.0688, 0.6079, 0.7878], ["Zr", 0.6024, 0.0839, 0.3695], ["O", 0.1639, 0.3756, 0.5532], ["Zr", 0.9355, 0.4601, 0.3542], ["O", 0.9035, 0.4642, 0.7098], ["Al", 0.0854, 0.6177, 0.4749], ["O", 0.2947, 0.4501, 0.3487], ["O", 0.4517, 0.3621, 0.4682], ["O", 0.0876, 0.3575, 0.7905], ["O", 0.6182, 0.9063, 0.7688], ["O", 0.1994, 0.3285, 0.4494], ["O", 0.9877, 0.9629, 0.6553], ["O", 0.071, 0.4206, 0.3967], ["O", 0.7941, 0.2237, 0.7467], ["O", 0.6614, 0.4286, 0.5543], ["O", 0.97, 0.8022, 0.7431], ["O", 0.6447, 0.6217, 0.4181], ["Al", 0.579, 0.6206, 0.6671], ["O", 0.8209, 0.2771, 0.5615], ["Zr", 0.3827, 0.6864, 0.724], ["Zr", 0.1665, 0.5497, 0.8337], ["O", 0.7696, 0.1985, 0.2228], ["Zr", 0.7336, 0.3292, 0.5014], ["O", 0.2163, 0.4935, 0.6945], ["O", 0.7435, 0.5011, 0.4649], ["O", 0.2757, 0.8945, 0.6051], ["O", 0.1343, 0.5646, 0.5964], ["O", 0.3618, 0.3875, 0.79], ["O", 0.5704, 0.0446, 0.6072], ["O", 0.5164, 0.9699, 0.4337], ["O", 0.5982, 0.853, 0.5433], ["Zr", 0.6215, 0.8835, 0.6179], ["Al", 0.8576, 0.0024, 0.3474], ["Al", 0.6506, 0.79, 0.3946], ["O", 0.6956, 0.5665, 0.6441], ["O", 0.4404, 0.5928, 0.489], ["Zr", 0.8312, 0.9217, 0.5159], ["Zr", 0.3026, 0.5312, 0.4175], ["O", 0.0069, 0.1572, 0.7114], ["O", 0.3471, 0.6448, 0.7982], ["Al", 0.8587, 0.2219, 0.2787], ["Zr", 0.4737, 0.8019, 0.4799], ["Al", 0.4336, 0.0517, 0.466], ["O", 0.9887, 0.4444, 0.5016], ["Zr", 0.5605, 0.3641, 0.6194], ["O", 0.0096, 0.7131, 0.6365], ["O", 0.2565, 0.0023, 0.445], ["Al", 0.1334, 0.7221, 0.5884], ["Zr", 0.8603, 0.7662, 0.6172], ["H", 0.1052, 0.622, 0.2838], ["H", 0.081, 0.7701, 0.3355], ["H", 0.7542, 0.1227, 0.2007], ["H", 0.0446, 0.8938, 0.3331], ["H", 0.2436, 0.3742, 0.9045], ["H", 0.65, 0.9116, 0.8032], ["H", 0.3858, 0.4833, 0.7999], ["H", 0.1305, 0.6732, 0.9234]]}, "structure_after_r2scan": {"lattice_angstrom": [[11.0, 0.0, 0.0], [-5.5, 9.526, 0.0], [0.0, 0.0, 26.135]], "sites_fractional": [["Mo", 0.1688, 0.6778, 0.0547], ["S", 0.8355, 0.3445, 0.9946], ["S", 0.835, 0.3454, 0.1143], ["Mo", 0.3352, 0.0113, 0.0547], ["S", 0.002, 0.6784, 0.9951], ["S", 0.0015, 0.6776, 0.1142], ["Mo", 0.168, 0.1777, 0.0548], ["S", 0.8351, 0.8447, 0.9949], ["S", 0.8351, 0.8445, 0.1145], ["Mo", 0.3351, 0.5113, 0.0551], ["S", 0.0016, 0.178, 0.995], ["S", 0.0015, 0.1778, 0.1147], ["Mo", 0.5014, 0.8442, 0.0546], ["S", 0.1687, 0.5106, 0.9954], ["S", 0.1682, 0.5111, 0.1148], ["Mo", 0.5019, 0.3444, 0.0546], ["S", 0.1686, 0.0116, 0.995], ["S", 0.1685, 0.0113, 0.1145], ["Mo", 0.6684, 0.6778, 0.0546], ["S", 0.3347, 0.3446, 0.9951], ["S", 0.3352, 0.3442, 0.1145], ["Mo", 0.8353, 0.0112, 0.0547], ["S", 0.5014, 0.6775, 0.9949], ["S", 0.5021, 0.6781, 0.1145], ["Mo", 0.6687, 0.1785, 0.0546], ["S", 0.3351, 0.8444, 0.9949], ["S", 0.3351, 0.8445, 0.1144], ["Mo", 0.8348, 0.5109, 0.0543], ["S", 0.5017, 0.1778, 0.9948], ["S", 0.5021, 0.1781, 0.1145], ["Mo", 0.0018, 0.845, 0.0547], ["S", 0.668, 0.5111, 0.9948], ["S", 0.6686, 0.511, 0.1143], ["Mo", 0.0015, 0.3445, 0.0549], ["S", 0.6684, 0.0112, 0.995], ["S", 0.6683, 0.0112, 0.1141], ["Zr", 0.1135, 0.2763, 0.3393], ["Zr", 0.9731, 0.2548, 0.4534], ["O", 0.1594, 0.2094, 0.6256], ["O", 0.5466, 0.1119, 0.7222], ["O", 0.4203, 0.4126, 0.5702], ["Al", 0.9518, 0.1109, 0.6474], ["O", 0.6775, 0.9477, 0.3589], ["O", 0.1575, 0.1161, 0.3388], ["Zr", 0.2732, 0.2881, 0.5145], ["Zr", 0.8691, 0.6964, 0.4103], ["Zr", 0.5793, 0.4022, 0.3986], ["O", 0.4671, 0.7145, 0.4017], ["Zr", 0.3112, 0.0954, 0.3707], ["Zr", 0.1768, 0.0415, 0.6141], ["O", 0.9507, 0.8478, 0.4668], ["O", 0.5237, 0.1955, 0.4194], ["O", 0.0486, 0.6295, 0.3101], ["O", 0.773, 0.5043, 0.3627], ["O", 0.5208, 0.6026, 0.7328], ["Al", 0.4802, 0.4233, 0.7377], ["O", 0.381, 0.9084, 0.5177], ["O", 0.4299, 0.4046, 0.6701], ["Zr", 0.5972, 0.5454, 0.5062], ["Zr", 0.0311, 0.6634, 0.7144], ["O", 0.7149, 0.7913, 0.6619], ["O", 0.4049, 0.1442, 0.6163], ["O", 0.4482, 0.6457, 0.6367], ["O", 0.0953, 0.7396, 0.5218], ["O", 0.8336, 0.9943, 0.5927], ["O", 0.781, 0.2375, 0.4406], ["Al", 0.7546, 0.1933, 0.6235], ["O", 0.819, 0.8284, 0.3659], ["O", 0.4345, 0.2975, 0.3504], ["O", 0.2351, 0.0276, 0.6962], ["Al", 0.4351, 0.0312, 0.5686], ["O", 0.7576, 0.0649, 0.6686], ["Zr", 0.3901, 0.9768, 0.679], ["O", 0.0696, 0.8389, 0.3575], ["O", 0.509, 0.871, 0.6938], ["O", 0.0004, 0.6146, 0.4182], ["O", 0.9612, 0.2859, 0.6358], ["O", 0.7695, 0.2497, 0.3317], ["Al", 0.7066, 0.3136, 0.7191], ["O", 0.7441, 0.713, 0.5505], ["O", 0.2108, 0.3682, 0.8744], ["O", 0.5368, 0.1628, 0.5201], ["O", 0.2538, 0.6556, 0.4616], ["Al", 0.188, 0.2665, 0.8178], ["O", 0.019, 0.3719, 0.2972], ["Al", 0.1162, 0.914, 0.5007], ["O", 0.4267, 0.0261, 0.3378], ["O", 0.686, 0.2937, 0.6498], ["O", 0.9729, 0.1191, 0.5028], ["Al", 0.011, 0.3911, 0.5702], ["O", 0.6107, 0.3863, 0.742], ["Zr", 0.2734, 0.4388, 0.6226], ["O", 0.6941, 0.8643, 0.4589], ["O", 0.9558, 0.1377, 0.3918], ["O", 0.0137, 0.9015, 0.5641], ["O", 0.1386, 0.0982, 0.8021], ["Zr", 0.0658, 0.002, 0.736], ["Al", 0.667, 0.0432, 0.7299], ["O", 0.2486, 0.772, 0.7078], ["O", 0.9175, 0.1012, 0.2933], ["O", 0.1299, 0.6218, 0.8886], ["Zr", 0.0016, 0.3465, 0.7261], ["O", 0.2344, 0.0912, 0.5337], ["O", 0.0735, 0.5554, 0.7724], ["Zr", 0.6075, 0.0853, 0.3732], ["O", 0.1627, 0.371, 0.5552], ["Zr", 0.9362, 0.4583, 0.3542], ["O", 0.893, 0.4595, 0.7044], ["Al", 0.0835, 0.6136, 0.4757], ["O", 0.2959, 0.4428, 0.3509], ["O", 0.4525, 0.3608, 0.4685], ["O", 0.081, 0.3318, 0.7955], ["O", 0.6566, 0.9301, 0.7776], ["O", 0.1955, 0.3251, 0.4515], ["O", 0.9882, 0.9592, 0.6579], ["O", 0.0712, 0.4171, 0.3965], ["O", 0.7953, 0.2265, 0.7475], ["O", 0.6609, 0.4258, 0.5537], ["O", 0.9776, 0.7931, 0.7442], ["O", 0.6452, 0.6194, 0.4195], ["Al", 0.5773, 0.6152, 0.6687], ["O", 0.8172, 0.2704, 0.5622], ["Zr", 0.3724, 0.6732, 0.7245], ["Zr", 0.1637, 0.5275, 0.8327], ["O", 0.7778, 0.2021, 0.2214], ["Zr", 0.7321, 0.3258, 0.502], ["O", 0.2146, 0.4821, 0.6941], ["O", 0.7452, 0.4988, 0.465], ["O", 0.272, 0.8908, 0.6066], ["O", 0.1291, 0.5611, 0.5969], ["O", 0.3606, 0.3802, 0.7902], ["O", 0.5634, 0.0355, 0.6114], ["O", 0.517, 0.9676, 0.4365], ["O", 0.5947, 0.8497, 0.5466], ["Zr", 0.6196, 0.8788, 0.6217], ["Al", 0.8558, 0.999, 0.348], ["Al", 0.6492, 0.7872, 0.3964], ["O", 0.6941, 0.5638, 0.6434], ["O", 0.4394, 0.5876, 0.49], ["Zr", 0.8283, 0.9191, 0.5178], ["Zr", 0.303, 0.5285, 0.4188], ["O", 0.0093, 0.156, 0.7144], ["O", 0.346, 0.6342, 0.7992], ["Al", 0.8595, 0.2202, 0.2787], ["Zr", 0.4716, 0.7982, 0.4824], ["Al", 0.4323, 0.0483, 0.4682], ["O", 0.9854, 0.4393, 0.5022], ["Zr", 0.5594, 0.3607, 0.6191], ["O", 0.007, 0.7102, 0.6358], ["O", 0.2563, 0.0004, 0.4464], ["Al", 0.1315, 0.7196, 0.588], ["Zr", 0.8572, 0.766, 0.6182], ["H", 0.1032, 0.6213, 0.283], ["H", 0.0784, 0.7677, 0.3351], ["H", 0.7477, 0.1191, 0.2013], ["H", 0.0492, 0.8978, 0.3354], ["H", 0.2644, 0.3771, 0.9047], ["H", 0.7017, 0.9647, 0.8098], ["H", 0.384, 0.4761, 0.8], ["H", 0.0874, 0.6572, 0.9118]]}, "definitions": "The barrier for holes is the channel's valence edge less the insulator's, and that for electrons is the insulator's conduction edge less the channel's. By our own rule, the glass's valence edge passes over one filled level for every 20 anions, which in oxides usually puts it 0.2 to 0.7 eV under the highest, and with nitrogen can put it further. Its conduction edge passes over up to as many empty levels that are spread over fewer than ten atoms.", "run_times": ["r²SCAN and HSE06 on the channel in our DFT code, 2 runs (3 to 12 atoms): 8 to 30 s each on 16 vCPUs (AMD EPYC, Intel Xeon).", "melt, quench and vibrations of the glass with PET-MAD, 6 runs (112 atoms): 2,454 to 3,212 s each on 4 vCPUs (AMD EPYC).", "r²SCAN relaxation of the glass in our DFT code, 6 runs (112 atoms): 98 to 473 s each on 16 vCPUs (AMD EPYC, Intel Xeon).", "levels of the glass in our DFT code, once with HSE06 and twice with dielectric-dependent PBE0, 6 runs (112 atoms): 279 to 484 s each on 16 vCPUs (AMD EPYC, Intel Xeon).", "melt and quench of the film with PET-MAD, 16 runs (124 atoms): 737 to 2,290 s each on 4 vCPUs (AMD EPYC, Intel Xeon).", "relaxation of the sheet on the film with PET-MAD and D3, 16 runs (160 atoms): 459 to 663 s each on 4 vCPUs (AMD EPYC).", "r²SCAN+rVV10 relaxation of the stack in our DFT code, 16 runs (160 atoms): 52 to 189 s each on 16 vCPUs (AMD EPYC, Intel Xeon)."]}